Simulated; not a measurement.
{"material": "amorphous SiO₂/largely crystalline HfO₂ with an oxide layer of 75% Ge and 25% Ta", "family": "dipole layers between amorphous silica and largely crystalline hafnia", "design": {"dopant": "Ta", "codopant": "Ge", "share": 75}, "added_cations_1e14_per_cm2": {"Ge": 5.44, "Ta": 1.81}, "method": "Learned potentials made this structure. NEP89 quenched the two films, and PET-MAD relaxed them, and then, with every mass set to 25 u, melted the middle of the stack at 5000 K, held it at 3200 K for 4.5 ps, cooled it to 1400 K in 9 ps and then to 100 K, and relaxed it. r²SCAN at 500 eV (PAW, Γ point, dipole correction) then relaxed it for up to 12 steps, towards 0.12 eV/Å. Atoms tagged 0 stayed where the potentials put them, and those tagged 2 moved as one body. The undoped stacks' and crystalline oxides' values were calculated beforehand in the DFT code, with the same PAW files. A threshold shift is the vacuum step of a blank, which is the same stack with a layer of HfO₂, less this stack's.", "check_against_measurements": "This method missed its check: for six elements, differences between mean shifts were 0.32 V off, where 0.25 was allowed and predicting no change gives 0.44. That supports a large change's direction, and not its size. The other quantities are unchecked. No measured shift was compared for Ge.", "limits": "There is no silicon channel, gate metal or fixed charge, and the layer was put at the interface by hand. The potentials have no explicit long-range electrostatics. PET-MAD's energies favour large dipoles more than r²SCAN's do, so it probably exaggerates differences between layers. The slab's free faces can set its gap. The melt's height is fixed by an assumed volume for each oxide, which the added thickness mostly repeats.", "note": "This is one small glass. Its step scatters from glass to glass by 0.6 to 1.2 V, depending on the layer, so only the mean of many is a prediction. A state's shares are as the DFT code divides it among the atoms, and another division would give other shares.", "zero_of_the_shifts": "The blank only adds HfO₂ to HfO₂, which should shift nothing, yet its vacuum step lies 0.26 ± 0.05 V from that of the stack with no layer, for an unknown cause. So the zero of these shifts is unsure by about that much, and those from the blank were mostly more negative than the measured ones. This layer's mean shift is negative from the blank and positive from the stack with no layer, so the calculation doesn't show which way it moves a threshold.", "threshold_shift_of_all_cells_V": {"mean": -0.209, "standard_error": 0.072, "cells": 126, "mean_from_the_stack_with_no_layer": 0.06}, "r2SCAN": {"vacuum_step_hafnia_less_silica_eV": -0.237, "slab_gap_eV": 3.976, "highest_filled_state_shares": {"Si": 0.0, "O": 0.95, "Hf": 0.04, "Ge": 0.0, "Ta": 0.0}, "lowest_empty_state_shares": {"Si": 0.01, "O": 0.34, "Hf": 0.03, "Ge": 0.03, "Ta": 0.59}, "threshold_shift_V": -0.16, "largest_force_left_eV_per_angstrom": 0.303, "dopants": {"Ge": {"effective_coordination_number": 3.97, "oxygen_bond_angstrom": 1.745, "share_of_its_oxygens_on_Si": 0.35, "share_of_its_oxygens_on_Hf": 0.4}, "Ta": {"effective_coordination_number": 4.87, "oxygen_bond_angstrom": 1.926, "share_of_its_oxygens_on_Si": 0.2, "share_of_its_oxygens_on_Hf": 0.5}}, "Si_O_Si_bridges": 43, "oxygens_on_one_Si": 10, "O_O_bonds": 0}, "structure_from_the_learned_potentials": {"cell_angstrom": [10.5, 10.5, 30.0], "elements": "Si O O Si Si Si Si O O Si Si O Si O O O O O O Si O O Si O O O O Si O Si O Si O O O O O O Si O O O Si O Si O Si Si O Si O Si Si O O Si O O O O O O O Si O Si O O O O O O O O O O Hf O O O O O O Hf Hf O Hf Hf Hf Hf O Hf O O Hf Hf Hf O O O O O O Hf Hf O O O O O O O Hf O O Hf O O O O O Hf O Hf O O O O O O O Hf O Hf O Hf Hf O O O Hf O Hf Hf Ge O Ta O O O Ge Ge Ta O O O O Ge O Ge O O O O O O O Ge O", "tags": "1110011111001010100011011001101010001010101110000111001010011011011101011112112112111111121112112111212211211121221112212111221212211211211122111111111111111111111111111", "positions_angstrom": [[8.943, 2.705, 11.341], [4.246, 4.934, 10.247], [3.412, 7.343, 9.953], [3.596, 3.694, 6.443], [5.059, 10.08, 8.262], [8.532, 5.84, 13.014], [3.149, 5.982, 10.768], [8.509, 1.164, 11.116], [9.377, 2.749, 12.895], [0.719, 10.31, 10.832], [6.963, 6.134, 8.03], [6.933, 4.547, 8.32], [8.628, 10.149, 11.683], [4.485, 0.013, 5.052], [6.572, 4.711, 15.552], [4.47, 0.942, 7.566], [1.456, 1.05, 11.538], [0.477, 1.61, 7.71], [4.698, 9.013, 7.115], [1.615, 8.083, 6.901], [1.956, 10.264, 18.126], [10.148, 5.769, 9.187], [4.222, 6.594, 6.395], [10.226, 3.467, 10.691], [7.759, 3.554, 10.646], [10.227, 4.294, 7.052], [6.672, 10.283, 8.429], [3.319, 8.854, 10.492], [6.214, 2.468, 13.995], [5.058, 1.201, 6.049], [6.718, 0.531, 15.593], [3.952, 9.093, 5.651], [10.244, 0.109, 9.569], [4.401, 7.62, 5.115], [2.312, 8.982, 5.692], [0.42, 6.954, 6.829], [1.799, 9.283, 10.272], [8.428, 6.353, 7.327], [4.206, 3.449, 9.588], [5.656, 6.439, 7.138], [10.175, 9.712, 11.912], [4.059, 3.789, 7.99], [2.497, 2.178, 12.035], [3.246, 2.648, 10.656], [7.089, 3.219, 9.213], [4.502, 2.638, 5.598], [7.608, 0.792, 7.53], [0.862, 3.185, 7.527], [8.03, 2.126, 8.401], [7.282, 7.59, 10.864], [0.062, 3.644, 15.043], [0.529, 4.66, 9.975], [9.959, 5.845, 7.568], [2.048, 3.235, 6.426], [7.87, 9.096, 10.73], [10.395, 0.1, 7.963], [6.911, 7.019, 9.399], [1.39, 3.783, 8.953], [3.802, 5.15, 5.794], [4.373, 9.764, 9.67], [3.617, 1.592, 13.105], [8.996, 0.065, 7.101], [3.022, 2.107, 18.206], [6.277, 4.105, 14.106], [0.916, 9.347, 7.702], [0.088, 3.72, 13.421], [5.622, 2.656, 9.616], [5.957, 7.648, 11.798], [6.688, 1.162, 6.214], [1.623, 5.466, 10.813], [2.917, 7.122, 7.31], [8.366, 6.652, 11.624], [3.392, 7.93, 21.327], [10.377, 5.894, 19.908], [6.319, 8.506, 21.084], [6.769, 0.316, 24.948], [4.408, 7.371, 17.069], [3.567, 9.037, 12.075], [8.699, 6.092, 23.308], [4.002, 8.226, 18.873], [2.324, 5.514, 14.744], [9.963, 4.052, 22.566], [1.471, 10.486, 15.572], [4.681, 1.689, 19.072], [6.331, 4.772, 17.514], [4.257, 2.823, 20.677], [10.335, 0.488, 18.916], [5.006, 6.999, 20.332], [0.259, 2.447, 21.512], [5.296, 5.892, 23.817], [9.058, 10.222, 20.423], [5.626, 2.387, 22.086], [9.036, 7.589, 21.129], [3.609, 9.484, 23.776], [7.077, 10.162, 20.215], [10.34, 6.001, 21.983], [7.635, 7.67, 22.602], [3.675, 0.191, 20.75], [4.739, 4.419, 13.652], [5.687, 10.45, 18.643], [6.681, 4.894, 24.791], [8.897, 6.75, 17.25], [0.401, 7.593, 23.072], [5.529, 9.935, 23.757], [1.258, 8.72, 16.575], [3.052, 8.261, 16.065], [7.443, 2.759, 22.858], [3.475, 5.514, 20.079], [6.052, 6.204, 21.962], [10.122, 9.258, 17.865], [2.021, 2.555, 22.692], [8.447, 9.138, 15.754], [2.773, 0.627, 22.52], [6.094, 7.963, 23.928], [7.699, 8.628, 18.833], [9.576, 7.67, 19.006], [9.635, 2.34, 19.831], [6.414, 0.348, 22.14], [4.655, 4.179, 22.794], [8.46, 3.24, 16.968], [3.542, 6.624, 24.32], [2.953, 4.167, 21.65], [1.425, 3.765, 20.37], [7.011, 9.69, 17.264], [8.577, 9.35, 23.219], [9.921, 0.884, 22.663], [5.99, 8.243, 16.481], [8.934, 2.479, 24.897], [4.744, 7.215, 14.304], [1.87, 5.718, 22.285], [4.489, 1.37, 23.344], [7.93, 2.683, 18.879], [7.57, 4.59, 19.049], [8.211, 1.008, 23.778], [0.235, 7.673, 15.268], [10.224, 9.416, 21.956], [8.335, 4.135, 23.993], [8.277, 0.719, 18.183], [0.387, 1.803, 17.277], [6.613, 1.821, 20.245], [2.492, 7.751, 23.075], [1.488, 9.682, 22.824], [2.542, 9.265, 19.808], [1.65, 5.473, 19.08], [8.189, 0.082, 14.742], [0.703, 8.608, 20.289], [4.983, 1.042, 14.348], [5.387, 9.88, 13.671], [1.424, 4.557, 17.389], [5.806, 2.901, 17.941], [9.086, 7.431, 15.665], [4.896, 8.358, 12.971], [2.302, 1.282, 16.619], [2.618, 2.865, 15.593], [4.117, 5.277, 16.786], [5.668, 6.359, 18.547], [10.04, 5.21, 13.017], [3.762, 5.827, 13.835], [4.109, 0.766, 15.95], [2.618, 4.51, 16.157], [8.252, 6.799, 14.285], [7.917, 10.087, 13.13], [1.424, 7.29, 18.191], [9.465, 1.177, 15.014], [7.37, 4.7, 13.077], [1.558, 3.301, 12.806], [1.087, 0.692, 20.627], [9.743, 2.518, 16.105], [3.363, 6.423, 12.29]]}, "structure_after_r2SCAN": {"cell_angstrom": [10.5, 10.5, 30.0], "elements": "Si O O Si Si Si Si O O Si Si O Si O O O O O O Si O O Si O O O O Si O Si O Si O O O O O O Si O O O Si O Si O Si Si O Si O Si Si O O Si O O O O O O O Si O Si O O O O O O O O O O Hf O O O O O O Hf Hf O Hf Hf Hf Hf O Hf O O Hf Hf Hf O O O O O O Hf Hf O O O O O O O Hf O O Hf O O O O O Hf O Hf O O O O O O O Hf O Hf O Hf Hf O O O Hf O Hf Hf Ge O Ta O O O Ge Ge Ta O O O O Ge O Ge O O O O O O O Ge O", "tags": "1110011111001010100011011001101010001010101110000111001010011011011101011112112112111111121112112111212211211121221112212111221212211211211122111111111111111111111111111", "positions_angstrom": [[8.983, 2.727, 11.411], [4.296, 4.952, 10.247], [3.451, 7.342, 10.02], [3.596, 3.694, 6.443], [5.059, 10.08, 8.262], [8.632, 5.936, 13.158], [3.201, 5.976, 10.833], [8.587, 1.162, 11.242], [9.413, 2.806, 12.97], [0.792, 10.349, 10.829], [6.963, 6.134, 8.03], [6.933, 4.547, 8.32], [8.744, 10.143, 11.804], [4.485, 0.013, 5.052], [6.748, 4.962, 15.868], [4.47, 0.942, 7.566], [1.533, 1.073, 11.569], [0.477, 1.61, 7.71], [4.698, 9.013, 7.115], [1.615, 8.083, 6.901], [2.086, 10.374, 18.388], [10.167, 5.77, 9.186], [4.222, 6.594, 6.395], [10.242, 3.509, 10.737], [7.772, 3.521, 10.683], [10.227, 4.294, 7.052], [6.672, 10.283, 8.429], [3.358, 8.861, 10.522], [6.306, 2.661, 14.31], [5.058, 1.201, 6.049], [6.776, 0.501, 15.684], [3.952, 9.093, 5.651], [10.288, 0.142, 9.579], [4.401, 7.62, 5.115], [2.312, 8.982, 5.692], [0.42, 6.954, 6.829], [1.86, 9.328, 10.234], [8.428, 6.353, 7.327], [4.23, 3.471, 9.596], [5.656, 6.439, 7.138], [10.299, 9.711, 11.93], [4.059, 3.789, 7.99], [2.544, 2.232, 12.077], [3.27, 2.695, 10.682], [7.108, 3.223, 9.232], [4.502, 2.638, 5.598], [7.608, 0.792, 7.53], [0.862, 3.185, 7.527], [8.03, 2.126, 8.401], [7.339, 7.611, 10.9], [0.128, 3.691, 15.125], [0.558, 4.674, 9.989], [9.959, 5.845, 7.568], [2.048, 3.235, 6.426], [7.968, 9.11, 10.834], [10.395, 0.1, 7.963], [6.991, 7.016, 9.423], [1.39, 3.783, 8.953], [3.802, 5.15, 5.794], [4.413, 9.757, 9.683], [3.701, 1.747, 13.161], [8.996, 0.065, 7.101], [3.302, 2.18, 18.37], [6.39, 4.309, 14.454], [0.916, 9.347, 7.702], [0.138, 3.763, 13.498], [5.636, 2.66, 9.614], [5.968, 7.748, 11.751], [6.688, 1.162, 6.214], [1.667, 5.473, 10.811], [2.917, 7.122, 7.31], [8.373, 6.673, 11.735], [3.528, 7.957, 21.593], [10.691, 6.191, 20.103], [6.519, 8.623, 21.359], [6.919, 0.42, 25.216], [4.351, 7.385, 17.547], [3.568, 9.067, 12.108], [8.849, 6.197, 23.576], [4.45, 8.483, 19.276], [2.361, 5.658, 14.831], [10.113, 4.156, 22.834], [1.636, 10.532, 15.834], [5.05, 2.134, 19.18], [7.165, 5.264, 17.815], [4.399, 2.885, 20.93], [10.516, 0.507, 19.209], [5.201, 7.089, 20.636], [0.426, 2.548, 21.789], [5.446, 5.997, 24.085], [9.17, 10.235, 20.656], [5.767, 2.492, 22.36], [9.194, 7.669, 21.412], [3.759, 9.588, 24.044], [7.174, 10.319, 20.447], [10.509, 6.095, 22.235], [7.785, 7.775, 22.87], [3.818, 0.166, 21.123], [4.848, 4.616, 14.037], [5.852, 10.784, 18.813], [6.831, 4.998, 25.06], [8.712, 6.758, 17.468], [0.551, 7.698, 23.34], [5.679, 10.039, 24.025], [1.54, 8.823, 16.872], [3.29, 8.33, 16.232], [7.593, 2.863, 23.126], [3.685, 5.582, 20.36], [6.237, 6.298, 22.242], [10.292, 9.19, 18.125], [2.171, 2.66, 22.96], [8.547, 9.188, 16.004], [2.923, 0.732, 22.788], [6.244, 8.067, 24.196], [7.725, 8.768, 19.065], [9.554, 7.84, 19.372], [9.846, 2.352, 20.094], [6.564, 0.452, 22.408], [4.805, 4.284, 23.062], [8.694, 3.411, 17.181], [3.692, 6.728, 24.588], [3.109, 4.276, 21.915], [1.566, 3.916, 20.617], [6.992, 9.763, 17.446], [8.728, 9.454, 23.487], [10.072, 0.988, 22.931], [6.004, 8.243, 16.859], [9.084, 2.584, 25.165], [4.834, 7.439, 14.296], [2.02, 5.823, 22.553], [4.639, 1.474, 23.612], [8.188, 2.798, 19.107], [8.214, 4.762, 19.415], [8.361, 1.113, 24.046], [0.386, 7.583, 15.839], [10.384, 9.528, 22.245], [8.485, 4.24, 24.261], [8.482, 0.82, 18.415], [0.534, 1.883, 17.482], [6.834, 1.996, 20.51], [2.642, 7.856, 23.343], [1.638, 9.787, 23.092], [2.762, 9.317, 20.069], [1.878, 5.545, 19.278], [8.307, 0.102, 14.926], [0.801, 8.82, 20.461], [5.092, 1.197, 14.385], [5.526, 10.097, 13.528], [1.264, 4.827, 17.542], [6.236, 3.373, 18.264], [9.18, 7.496, 15.915], [4.99, 8.532, 12.954], [2.443, 1.408, 16.845], [2.569, 3.026, 15.86], [3.876, 5.43, 17.144], [5.888, 6.345, 18.864], [10.121, 5.264, 13.099], [3.84, 6.016, 13.994], [4.194, 0.957, 15.966], [2.492, 4.719, 16.316], [8.507, 6.976, 14.398], [8.153, 10.051, 13.31], [2.236, 7.467, 18.557], [9.545, 1.235, 15.235], [7.464, 4.824, 13.348], [1.589, 3.329, 12.858], [1.253, 0.82, 20.916], [9.904, 2.594, 16.289], [3.43, 6.332, 12.361]]}, "run_times": ["melt and quench of 2 cells with the learned potential PET-MAD, 64 runs (169 atoms): 2,138 to 6,758 s each on 4 vCPUs (AMD EPYC, Intel Xeon).", "r²SCAN relaxation, 127 runs (169 atoms): 109 to 902 s each on 16 vCPUs (AMD EPYC, Intel Xeon).", "HSE06 single point, 4 runs (169 atoms): 449 to 876 s each on 16 vCPUs (AMD EPYC, Intel Xeon)."]}